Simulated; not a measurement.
{"formula": "Mg2Ir4In2B", "space_group": "I4/mmm", "property": "Bader charges", "method": {"name": "r²SCAN, with Bader's analysis of the density", "program": "our DFT code", "known_error": "In our tests on over 100 crystals, our DFT code's and VASP's mean charges of an element differed by 0.01 e in the median, and by about 0.3 e at most, in perchlorates, where our DFT code's match a calculation with all the electrons."}, "notes": ["A Bader charge is not an oxidation state: in a salt it's usually smaller, and in an alloy it also counts how the atoms share the space.", "Our own script averages the atoms' charges, and gives any maximum of the density on a bond between two like atoms of a non-metal or metalloid to those atoms.", "Electrons between the atoms, as in an electride, count as an atom's unless the density has a maximum there.", "The values leave out spin–orbit coupling."], "values": {"mean_charges_e": {"Mg": 1.63, "Ir": -1.14, "In": 0.67, "B": -0.03}, "mean_basin_volumes_Å3": {"Mg": 5.1, "Ir": 21.8, "In": 16.0, "B": 7.5}}, "structure": {"cell": {"a": 5.906, "c": 7.849}, "sites": [["Mg", "4e", 0, 0, 0.2916], ["Ir", "8h", 0.2446, 0.2446, 0], ["In", "4d", 0, 0.5, 0.25], ["B", "2a", 0, 0, 0]], "relaxed_in": "r²SCAN", "starting_structure": "a calculated one from the Alexandria database"}, "ground_state": {"method": "r²SCAN", "program": "our DFT code", "energy_above_hull_meV_per_atom": 39, "magnetic_order": "none"}, "run_times": {"this_property": ["Our DFT code, r²SCAN single point with Bader charges (9 atoms, 9×9×9 k-mesh): 23 s on 4 vCPUs (AMD EPYC)."]}}